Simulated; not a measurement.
{"formula": "LaRh2Ga2", "space_group": "P4/nmm", "property": "surface energy and work function", "of": {"face": "(0 0 1)", "terminations": ["Ga, with 2 Rh at 1.23 Å beneath it as cut", "La, with Rh at 1.34 Å beneath it as cut"]}, "method": {"name": "r²SCAN on a slab", "program": "dft", "known_error": "In our r²SCAN tests, work functions were 0.2 eV too low on average and up to 0.7 (37 faces of 16 crystals), and five elements' mean surface energies within 21% of measurement; compounds' are untested."}, "notes": ["The surface stress is rough: in our test on one face of a metal, it went from 0.8 to 1.9 N/m with the mesh and the thickness.", "The cut breaks 21.3 La–Ga (3.28 Å), 21.3 La–Rh (3.23 Å) and 5.3 Rh–Ga (2.52 Å) bonds per nm², for the two new faces together.", "The slab's two sides differ, so its energy and stress are their means, and any pair of numbers is in the order of the terminations.", "The slab is bare and stoichiometric. A learned potential (PET-OMat) chose its cut and starting positions, from which r²SCAN relaxed it, with its middle held. A reconstruction may have been missed, and no other thickness was tried."], "caution": "The crystal's structure or ground state is in some doubt; see the notes after the results.", "values": {"mean_surface_energy_J_per_m2": 1.45, "work_function_eV": [4.47, 2.23], "mean_tensile_surface_stress_averaged_over_directions_N_per_m": 1.5, "outer_atoms_move_out_from_slab_middle_A": [{"Ga": -0.15}, {"La": -0.31}]}, "structure": {"origin_choice": 2, "cell": {"a": 4.334, "c": 10.019}, "sites": [["La", "2c", 0.25, 0.25, 0.2392], ["Rh", "2a", 0.75, 0.25, 0], ["Rh", "2c", 0.25, 0.25, 0.6266], ["Ga", "2b", 0.75, 0.25, 0.5], ["Ga", "2c", 0.25, 0.25, 0.8776]], "relaxed_in": "r²SCAN", "starting_structure": "a calculated one from the Open Quantum Materials Database", "slab": {"atoms": 20, "thickness_A": 20.0, "surface_cell": {"a": 4.33, "b": 4.33, "gamma": 90.0}}}, "ground_state": {"method": "r²SCAN", "program": "dft", "energy_above_hull_meV_per_atom": 12, "magnetic_order": "none"}, "notes_on_the_results": {"notes": ["Another cut of this face gives 1.49 J/m², as the mean of its two sides.", "The remaining notes are on the crystal's structure and ground state.", "The crystal lies 12 meV per atom above another structure of this formula, one from OQMD in space group I4/mmm."]}, "run_times": {"this_property": ["The learned potential PET-OMat, first guess at the structure, which DFT may not use (10 atoms): 12 s on 4 vCPUs (AMD EPYC).", "The learned potential PET-OMat, screening and relaxations of candidate slabs, 3 runs (at most 112 atoms): from 34 s (1 face) to 3.5 min (13 faces) on 16 vCPUs (Intel Xeon), summing to 4.7 min.", "r²SCAN relaxation in a fixed cell, 4 runs (cell with vacuum): from 28 s (20 atoms, 81 k-points, 5 steps) to 2.9 min (40 atoms, 24 k-points, 10 steps) on 16 vCPUs (AMD EPYC), summing to 5.9 min.", "r²SCAN single point, 8 runs: from 15 s (10 atoms, 1,183 k-points) to 78 s (40 atoms, 91 k-points, cell with vacuum) on 16 vCPUs (AMD EPYC), summing to 5.4 min.", "Together these used 4.3 vCPU-hours.", "These runs were for 4 cuts of its faces together."]}}